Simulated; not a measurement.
{"formula": "Sc2Co", "space_group": "I4/mcm", "property": "relaxed structure and ground state", "method": {"name": "r²SCAN", "program": "VASP 6.6.1", "in_general": "The crystal is relaxed with density functional theory in VASP, a plane-wave PAW code, using r²SCAN, a meta-GGA functional, with spin. DFT starts from a learned potential's guess (PET-MAD or PET-OMat) where that lies near the starting structure, and from the starting structure too where the guess goes far. A few collinear magnetic orders are tried wherever a moment survives, and the relaxation keeps the starting symmetry unless such an order lowers it. All this is at 0 K, for perfectly ordered crystals, without zero-point energy, spin–orbit coupling, a Hubbard U or long-range dispersion forces. VASP gives the energies, forces and stresses, and our own optimiser moves the atoms and the cell, with the stress corrected for the finite cutoff.", "caveats": ["In our tests r²SCAN made most magnetic metals' net moments too large, a few by over half. A weak moment can be several times too large, and even a large one may not be real.", "r²SCAN puts the magnetic metals Cr, Fe and Co too low in energy beside many of their compounds, so one that has been made can seem unstable, most of all where that element is among its competing phases. In our tests, the formation energies of CoSb, Co₂P, Zr₂Co, HfCo₂, FeGe, FeSi and Cr₃Si lay about 0.1 to 0.2 eV per atom above measured ones, but those of Pt's alloys with Cr or Fe (CrPt₃, FePt, FePt₃ and Fe₃Pt) lay about as far below."]}, "notes": ["r²SCAN puts the magnetic metals Cr, Fe and Co too low in energy beside many of their compounds, so one that has been made can seem unstable, most of all where that element is among its competing phases. In our tests, the formation energies of CoSb, Co₂P, Zr₂Co, HfCo₂, FeGe, FeSi and Cr₃Si lay about 0.1 to 0.2 eV per atom above measured ones, but those of Pt's alloys with Cr or Fe (CrPt₃, FePt, FePt₃ and Fe₃Pt) lay about as far below.", "In our tests r²SCAN made most magnetic metals' net moments too large, a few by over half. A weak moment can be several times too large, and even a large one may not be real."], "values": {"volume_Å3_per_atom": 18.77, "density_g_per_cm3": 4.39, "formation_energy_eV_per_atom": -0.132, "cohesive_energy_eV_per_atom": 4.38, "band_gap_eV": 0.0, "magnetic_order": "antiferromagnetic", "net_spin_moment_μB_per_formula_unit": 0.0, "largest_atomic_spin_moment_μB": 0.9}, "structure": {"cell": {"a": 6.333, "c": 5.617}, "sites": [["Sc", "8h", 0.18, 0.68, 0], ["Co", "4a", 0, 0, 0.25]], "relaxed_in": "r²SCAN", "starting_structure": "a measured one from the Crystallography Open Database", "before_relaxation": {"space_group": "I4/mcm", "cell": {"a": 6.377, "c": 5.618}, "sites": [["Sc", "8h", 0.1744, 0.6744, 0], ["Co", "4a", 0, 0, 0.25]]}}, "measured": ["Measured at an unlisted temperature: a = 6.377 Å and c = 5.618 Å (Havinga et al., Journal of the Less-Common Metals 27, 169, 1972; COD 1524513). The relaxed volume is 1.4% smaller. In the measured cell, the relaxed fractional coordinates put every atom within 0.06 Å of its measured place."], "notes_on_the_results": {"notes": ["Relaxed Sc₂Co: space group I4/mcm, 6 atoms in the primitive cell, 18.77 Å³ per atom, 4.39 g/cm³", "Neighbours: Sc has 4 Co at 2.72 Å and 11 Sc at 3.08 to 3.62 Å. Co has 8 Sc at 2.72 Å and 2 Co at 2.81 Å.", "Formation energy: −0.132 eV per atom, from hcp Sc (space group P6_3/mmc, ferromagnetic in r²SCAN, unlike the real metal; the moments lower it by about 40 meV per atom) and ferromagnetic fcc Co (space group Fm-3m, lower in r²SCAN than its usual form).", "Cohesive energy: 4.38 eV per atom, from free atoms. The elements' own are Sc 4.02, Co 4.70. These all leave out spin–orbit coupling, which usually lowers a free atom's energy more than a bound one's, and so would probably lower the crystal's cohesive energy by up to about 0.04 eV per atom.", "Magnetism: antiferromagnetic, with no net moment. Spins are opposed in all of the Co–Co pairs at 2.81 Å. The spins form alternating (001) layers, 2.8 Å apart. The moments within atomic spheres, whose radii are about 0.4 of each atom's shortest bond and so grow with it, are Co ±0.90 μB.", "This is the lowest state found from 17 collinear starts. On the structure relaxed from parallel spins, rougher runs with fewer k-points give the states these energies in meV per Co, by the share of pairs that are opposed: this order (all of Co–Co at 2.82 Å and none at 4.44 Å), −17.6; all of Co–Co at 2.82 Å and all at 4.44 Å, −5.8; Co opposed to Sc (all of Co–Sc at 2.70 Å, none of Co–Co at 2.82 Å and none at 4.44 Å) (0.2 μB on Sc and 0.5 μB on Co), 0. With each relaxed and with the full k-points, this state lies 18.7 meV per Co below the state that parallel spins led to. Some spins of a parallel start turned over by themselves, so there is no relaxed parallel state to compare with. The list leaves out further states, from +10.6 up.", "Band gap (r²SCAN): none, so it is a metal. The density of states at the Fermi level, averaged over about 0.1 eV, is 0.96 per eV per atom."]}, "run_times": {"this_calculation": ["VASP, r²SCAN single point, 17 runs (light settings): from 1.7 min (6 atoms, 6×6×6 k-mesh) to 2.3 h (12 atoms, 108 k-points, spin-polarised) on 4 vCPUs (AMD EPYC), summing to 12 h.", "VASP, r²SCAN single point, 3 runs (spin-polarised): from 37 min (6 atoms, 8×8×8 k-mesh) to 79 min (12 atoms, 256 k-points) on 16 vCPUs, summing to 2.9 h.", "The learned potential PET-OMat, finite-difference Hessian to precondition DFT's relaxation, 2 runs: 8 s (6 atoms) and 11 s (12 atoms) on 4 vCPUs (AMD EPYC).", "VASP, r²SCAN relaxation, 2 runs (spin-polarised): 31 min (6 atoms, 192 k-points, 2 steps) and 83 min (12 atoms, 96 k-points, 4 steps) on 16 vCPUs (AMD EPYC).", "VASP, r²SCAN single point with band energies, 2 runs (12 atoms, 256 k-points, bands at 78 k-points, spin-polarised): 48 to 60 min each on 16 vCPUs (AMD EPYC).", "Together these used 151 vCPU-hours."]}}